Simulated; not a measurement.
{"title": "Next cycle's ligand exchange, on α-cristobalite SiO₂(101) with 4.9 single silanols per nm²: first InMe₃ binds at O–H and loses Me as CH₄; then H₂O replaces the grafted group's Me with OH, releasing CH₄ (twice); and in this step SiMe₃(NMe₂) binds at the grafted group's O–H and loses NMe₂ as HNMe₂", "sort": "next cycle's ligand exchange", "process": "Steps of this sort occur in an inhibitor's adsorption for area-selective deposition. These molecules and this surface are one of many combinations that were calculated for comparison, and need not be a working process.", "equation": "In–O–H* + SiMe₃(NMe₂) → In–O–SiMe₃* + HNMe₂", "notation": "A star marks what is bound to the surface. The atoms before a grafted atom count the surface's hydrogens that its ligands have taken, and it may be bonded to more. Me is methyl and NMe₂ is dimethylamido.", "surface": "α-cristobalite SiO₂(101) with 4.9 single silanols per nm², carrying the product of O–H* + InMe₃ → O–InMe₂* + CH₄, and then of O–InMe₂* + H₂O → O–InMe(OH)* + CH₄, and then of O–InMe(OH)* + H₂O → O–In(OH)₂* + CH₄. Its In atom is bonded to one O and one OH of the face's own", "molecules": ["InMe₃, trimethylindium (TMIn)", "H₂O, water", "SiMe₃(NMe₂), (dimethylamino)trimethylsilane (DMATMS)", "HNMe₂, dimethylamine"], "series": [{"series": "on α-cristobalite SiO₂(101) with 4.9 single silanols per nm²: first InMe₃ binds at O–H and loses Me as CH₄; then H₂O replaces the grafted group's Me with OH, releasing CH₄ (twice); and in this step a precursor of Si binds at the grafted group's O–H and loses NMe₂ as HNMe₂", "what_changes": "the rest of the precursor", "here": "SiMe₃(NMe₂)"}, {"series": "on α-cristobalite SiO₂(101) with 4.9 single silanols per nm², at a grafted M–OH: SiMe₃(NMe₂) binds at O–H and loses NMe₂ as HNMe₂", "what_changes": "the hydroxide or amide that is grafted beneath", "here": "In(OH)₂"}], "method": {"slab": "The slab was cut from the bulk crystal, with two sheets of tetrahedra. Its lowest layers are held at the bulk's places, and their cut bonds are capped with H. Its top was annealed with the learned potential PET-MAD-S 1.6, and r²SCAN+rVV10 then chose among several forms. The cell has r²SCAN+rVV10's own lattice constants. For this record DFT relaxed all but the 40 held atoms of the slab's 116 (InSi₃₂H₁₇O₆₆), in a periodic cell of 12.86 by 12.86 Å at 99° (1.63 nm²) that is 27.5 Å high. Any DFT that went into making the slab beforehand, as for its lattice constants, was done in our DFT code, another plane-wave PAW code.", "dft": "Plane-wave PAW DFT in VASP 6.6.1, with a cutoff of 500 eV, the Γ point alone, Gaussian smearing of 0.01 eV and a dipole correction. Each gas is one molecule in a box, at the same cutoff. The PAW datasets are VASP's C_GW_new, H_GW, In_d, N_GW_new, O_GW_new and Si, whose projectors are applied in real space on slabs. Structures were converged on r²SCAN+rVV10's own forces, to 0.03 eV/Å unless a doubt says otherwise, by our optimiser, in which a learned potential only chooses the next point, or for some of this step's minima by a preconditioned L-BFGS on DFT's forces alone. Each energy is then a single point from a fresh start, with its total moment held at a whole number. Where a closed shell on a slab had orbitals that polarise easily, or a narrow gap, a start with opposed moments was tried too, and a triplet if that won, if the gap was narrow or, in r²SCAN+rVV10, if one atom had filled and empty levels close together. A molecule with a small gap was tried at other total moments. Other methods began from r²SCAN+rVV10's moments, and on a slab kept an open shell's total. The lowest state is given, and that search can miss a lower one. The values in HSE06-D3(BJ), rev-vdW-DF2 and RPBE are such single points on r²SCAN+rVV10's structures, and not those methods' own minima or saddles. RPBE has no dispersion term, so can put a state that dispersion binds, as it does a large adsorbed molecule, far too high. Short launches in RPBE start each run, seed its spins, and print the charges of r²SCAN+rVV10's orbitals, which they then hold still. Their energies and forces, of which VASP can warn, aren't used.", "search": "Paths were searched with the potential PET-MAD (PET-MAD-S 1.6, learned from r²SCAN without spin), with D3(BJ) added. From 5 choices of reacting atoms it relaxed 215 poses with the bonds half made, tried to climb from 32 of them to saddles, and drove the bonds from 20 other starts, and found 17 paths, repeats included. The choices were of these sorts: at an OH bonded to one In, with that group's own hydrogen; at an OH bonded to one In, whose proton is passed on by an OH bonded to one Si; at an OH bonded to one In, whose proton is passed on by an OH bonded to one In and one Si. A second learned potential made 183 further searches for saddles and relaxed 200 poses of the adsorbed gas. 9 of the lowest paths were then tried in DFT. The record gives one that runs downhill from the gas if there is one, and otherwise the lowest, preferring those without side reactions. Each saddle has a negative curvature in DFT, and was followed down on both sides. A lower path, or another reaction altogether, may exist. Any barrier between the gas and the path's start wasn't searched for in DFT. For the adsorbed gas, DFT also began from a like step's form, with this step's elements put in and relaxed on a learned potential.", "zero_point_terms": "They are harmonic, from the vibrations of 13 atoms at and around the reacting bonds, with all the others held. Each is for r²SCAN+rVV10's own states, and needn't suit a method whose value is between others. None is given for a value whose free molecule isn't wholly among those atoms. DFT's are from central differences of 0.03 Å, which soften the turning of an X–H, so that a free H₂'s or HF's reads up to about 200i cm⁻¹. "}, "known_errors": ["This sort of step missed our check against measurements. Against 4 measured apparent activation energies, of silanes with silica's OH and of water with Al–CH₃, with zero-point terms added, r²SCAN+rVV10 was off by 0.27 eV on average (31% of their mean size), and too low in 2. On the same structures the error was 0.26 eV (30%) in HSE06-D3(BJ), 0.28 eV (33%) in rev-vdW-DF2, 0.48 eV (56%) in RPBE. Of 5 differences over 0.3 eV between those cases, r²SCAN+rVV10 had the right sign in 3, and was off by 0.45 eV (55%) on average. One reference was measured in supercritical CO₂, and one is our slope through two measured rates. No barrier of a metal precursor, or on a nitride, was checked. As a rough test of energies, one molecule's ligand exchanges in r²SCAN+rVV10 released this share of a whole cycle's measured heat, which includes the film's condensation: 72% for Al₂O₃. These checks, and any counts of repeated searches, are from calculations in our DFT code, another code. On our DFT code's structures for 81 cases, VASP's barriers and energies differed from that code's by a mean 0.016 eV in r²SCAN+rVV10 (1.4% of their mean size), by 0.009 eV or less in HSE06-D3(BJ) and RPBE (under 1%), and by 0.031 eV in rev-vdW-DF2 (3%). In the 38 quickest of 64 cases that were repeated whole, r²SCAN+rVV10's values differed by a median 0.013 eV (1%). But three of those searches ended with another path or site, and had values up to fourfold, or 1.5 eV, apart.", "In 97 random steps of this kind, searched with one potential, a second search with twice the tries found a path more than 0.1 eV lower, or one with no barrier, in 16, where barriers averaged 0.9 eV. Three slower ones hadn't ended, and neither search can find a mechanism that wasn't among its routes.", "In our DFT code, a finer k-mesh moved barriers and reaction energies by under 0.01 eV on average (under 1%), and by 0.17 eV at most.", "Energies are electronic ones, extrapolated to no smearing, with no zero-point, thermal or entropy terms and no spin–orbit coupling. They hold for this slab and coverage, and the slab's size wasn't varied for this case."], "doubts": ["Some of these results are doubtful; see the notes after them."], "reacting_bonds": {"site_and_mechanism": "at an OH bonded to one In, whose proton is passed on by an OH bonded to one Si", "bonds_to_form": ["H101–N131", "Si117–O114", "H116–O97"], "bonds_to_break": ["O97–H101", "O114–H116"], "bonds_free_to_break_or_stay": ["Si117–N131"]}, "outcome": "One saddle was found on the path.", "values": [{"quantity": "barrier, for a later part of the step", "definition": "The energy of the saddle less that of the adsorbed complex. The path itself starts 0.66 eV above the latter, and no barrier between those two was calculated.", "eV": null}, {"quantity": "saddle's energy from the gas, for a later part of the step", "definition": "The energy of the saddle less that of the reactants apart. It's negative where the saddle lies below the gas's level.", "eV": {"r²SCAN+rVV10": -0.28, "HSE06-D3(BJ)": -0.18, "rev-vdW-DF2": -0.21, "RPBE": 0.9}, "agreement": "The slab's 3 methods with dispersion agree on the sign, and span 0.10 eV, or 36% of r²SCAN+rVV10's value. RPBE, without dispersion, has the opposite sign to r²SCAN+rVV10."}, {"quantity": "reverse barrier, for a part of the step", "definition": "The energy of the saddle less that of the path's end.", "eV": {"r²SCAN+rVV10": 1.39, "HSE06-D3(BJ)": 1.51, "rev-vdW-DF2": 1.36, "RPBE": 1.77}, "agreement": "The slab's 3 methods with dispersion span 0.15 eV, or 11% of r²SCAN+rVV10's value.", "zero_point_term_to_add_eV": {"r²SCAN+rVV10": -0.08}}, {"quantity": "adsorption energy", "definition": "The energy of the adsorbed complex less that of the reactants apart. It's negative where the gas binds, before it reacts. Only places near the reacting sites were searched.", "eV": {"r²SCAN+rVV10": -1.42, "HSE06-D3(BJ)": -1.36, "rev-vdW-DF2": -1.28, "RPBE": -0.24}, "agreement": "The slab's 3 methods with dispersion agree on the sign, and span 0.14 eV, or 10% of r²SCAN+rVV10's value. RPBE, without dispersion, has the same sign as r²SCAN+rVV10."}, {"quantity": "reaction energy", "definition": "The energy of the products apart less that of the reactants apart. It's negative where the step releases energy. The surface after was relaxed from this path's end, and may not be in its lowest form.", "eV": {"r²SCAN+rVV10": -0.8, "HSE06-D3(BJ)": -0.8, "rev-vdW-DF2": -0.7, "RPBE": -0.61}, "agreement": "The slab's 3 methods with dispersion agree on the sign, and span 0.10 eV, or 13% of r²SCAN+rVV10's value. RPBE, without dispersion, has the same sign as r²SCAN+rVV10."}, {"quantity": "reaction energy to the lowest product found", "definition": "The same equation's energy, to the lowest product of a separate search over sites and conformers, which a learned potential proposed and DFT relaxed. No path to that product was calculated. This case's series take this value. Its route or site, before it relaxed: at an OH on In, with the proton of a neighbour, an OH bonded to one In and one Si, with the protons on and beside the graft free to move. In it O97 is bonded to H101 and Si73; H101 is bonded to O97; O104 is bonded to Si81 and In110; O105 is bonded to H112 and Si82; O111 is bonded to H113 and In110; H112 is bonded to O105; H113 is bonded to O111; O114 is bonded to H116, Si117 and In110; H116 is bonded to O114; Si117 is bonded to O114, C126, C118 and C122.", "eV": {"r²SCAN+rVV10": -1.22, "HSE06-D3(BJ)": -1.26, "rev-vdW-DF2": -1.15, "RPBE": -0.78}, "agreement": "The slab's 3 methods with dispersion agree on the sign, and span 0.11 eV, or 9% of r²SCAN+rVV10's value. RPBE, without dispersion, has the same sign as r²SCAN+rVV10."}, {"quantity": "reaction energy before anything leaves", "definition": "The energy of the path's end less that of the reactants apart.", "eV": {"r²SCAN+rVV10": -1.67, "HSE06-D3(BJ)": -1.7, "rev-vdW-DF2": -1.57, "RPBE": -0.88}, "agreement": "The slab's 3 methods with dispersion agree on the sign, and span 0.13 eV, or 8% of r²SCAN+rVV10's value. RPBE, without dispersion, has the same sign as r²SCAN+rVV10."}, {"quantity": "desorption energy of what leaves", "definition": "The energy of the products apart less that of the path's end. It includes the surface's relaxation afterwards, and no barrier to it was searched for.", "eV": {"r²SCAN+rVV10": 0.87, "HSE06-D3(BJ)": 0.9, "rev-vdW-DF2": 0.87, "RPBE": 0.27}, "agreement": "The slab's 3 methods with dispersion agree on the sign, and span 0.03 eV, or 3% of r²SCAN+rVV10's value. RPBE, without dispersion, has the same sign as r²SCAN+rVV10."}], "notes": ["In the search for the lowest product the protons around the graft could move. So its bridging O usually keeps an H, with a neighbouring group having lost one instead, and the graft can gain a further bond to the surface. The equation shows neither.", "No rate is given, since the barrier or the vibrations that were calculated don't support one.", "HSE06-D3(BJ)'s exact exchange is on VASP's coarser grid (PRECFOCK = Fast). "], "states": {"about": "All of these are r²SCAN+rVV10's, unless a key names another method. An atom's number is its place in the cell, and a bonded neighbour is any atom within about 1.3 times the sum of the covalent radii, which at a saddle can be a mere contact. Energies count from the surface before the step, with any arriving gas far away. An imaginary wavenumber is from DFT's curvature along a direction that the optimiser's model gave, so its size is roughly a lower limit. Stiff vibrations are the harmonic ones above 1300 cm⁻¹, of the atoms around the reacting bonds alone. A slab's gap and edges are those of the whole thin slab at its k-points, surface states and underside included, so they aren't the material's own. Where a molecule has no bound empty level, its LUMO is a state of its box. The dipole is the whole cell's, and is positive where its positive end is on top. Bader's charges are from VASP's smooth valence density, in basins that critic2 found, and in tests lay up to 0.23 e from those of our DFT code (about 6% of Si's, and 10% of H's). ", "in_order": [{"state": "the surface before the step", "is": "a minimum", "lengths_Å": {"H116–O97": 3.32, "O97–H101": 0.98, "O114–H116": 0.96}, "stiff_vibrations_per_cm": [3372, 3798], "bonded_neighbours_Å": {"O97": "H101 0.98, Si73 1.62", "H101": "O97 0.98", "O114": "H116 0.96, In110 2.02", "H116": "O114 0.96"}, "bader_charges_e": {"O97": -1.51, "H101": 0.69, "O114": -1.26, "H116": 0.65}, "gap_eV": {"r²SCAN+rVV10": 5.02, "HSE06-D3(BJ)": 6.17}, "band_edges_from_the_vacuum_eV": {"r²SCAN+rVV10": {"highest_filled": -7.62, "lowest_empty": -2.6}, "HSE06-D3(BJ)": {"highest_filled": -8.52, "lowest_empty": -2.35}}, "dipole_e_Å": 0.24}, {"state": "the arriving gas", "is": "a molecule of SiC₅H₁₅N", "lengths_Å": {"Si117–N131": 1.73}, "bonded_neighbours_Å": {"Si117": "N131 1.73, C118 1.87, C122 1.87, C126 1.88", "N131": "C130 1.45, C132 1.45, Si117 1.73"}, "bader_charges_e": {"Si117": 2.87, "N131": -1.52}, "homo_lumo_gap_eV": {"r²SCAN+rVV10": 4.74, "HSE06-D3(BJ)": 5.12}}, {"state": "the adsorbed complex", "is": "a minimum off the path, the lowest that was found with the gas whole, which may lie at another site", "energy_eV": -1.42, "lengths_Å": {"Si117–N131": 1.82, "N131–In110": 2.35, "Si117–In110": 3.48}, "stiff_vibrations_per_cm": [3287, 3837], "bonded_neighbours_Å": {"In110": "O98 2.01, O111 2.04, O114 2.07, O104 2.46, N131 2.35", "Si117": "N131 1.82, C126 1.85, C118 1.86, C122 1.87", "N131": "C130 1.48, C132 1.49, Si117 1.82, In110 2.35"}, "bader_charges_e": {"In110": 1.89, "Si117": 2.82, "N131": -1.45, "sum over the atoms from the gas": 0.17}, "gap_eV": {"r²SCAN+rVV10": 5.08, "HSE06-D3(BJ)": 6.04}, "dipole_e_Å": 0.98, "other_bonds_since_the_reactants": "In110–N131 formed"}, {"state": "the path's start", "is": "a minimum", "energy_eV": -0.75, "lengths_Å": {"H101–N131": 1.08, "Si117–O114": 3.4, "H116–O97": 1.89, "O97–H101": 1.61, "O114–H116": 0.98, "Si117–N131": 1.85}, "stiff_vibrations_per_cm": [1422, 1535, 2457, 3420], "bonded_neighbours_Å": {"O97": "Si73 1.59", "H101": "N131 1.08", "O114": "H116 0.98, In110 2.00", "H116": "O114 0.98", "Si117": "C126 1.85, C122 1.85, C118 1.86, N131 1.85", "N131": "H101 1.08, C132 1.49, C130 1.49, Si117 1.85"}, "bader_charges_e": {"O97": -1.54, "H101": 0.55, "O114": -1.26, "H116": 0.64, "Si117": 2.82, "N131": -1.44, "sum over the atoms from the gas": 0.3}, "gap_eV": {"r²SCAN+rVV10": 4.77, "HSE06-D3(BJ)": 5.81}, "dipole_e_Å": 0.9}, {"state": "the saddle", "is": "a saddle", "energy_eV": -0.28, "lengths_Å": {"H101–N131": 1.03, "Si117–O114": 1.86, "H116–O97": 1.13, "O97–H101": 1.87, "O114–H116": 1.29, "Si117–N131": 2.0}, "angles_deg": {"O97–H101–N131": 161, "Si117–N131–H101": 104, "H116–O114–Si117": 117, "N131–Si117–O114": 79, "H101–O97–H116": 65, "O114–H116–O97": 168}, "stiff_vibrations_per_cm": [1323, 1470, 1538, 3279], "bonded_neighbours_Å": {"O97": "H116 1.13, Si73 1.60", "H101": "N131 1.03", "O114": "Si117 1.86, In110 2.01", "H116": "O97 1.13", "Si117": "O114 1.86, C122 1.89, C126 1.92, C118 1.93, N131 2.00", "N131": "H101 1.03, C130 1.48, C132 1.48, Si117 2.00"}, "bader_charges_e": {"O97": -1.53, "H101": 0.51, "O114": -1.36, "H116": 0.66, "Si117": 2.88, "N131": -1.34}, "gap_eV": {"r²SCAN+rVV10": 3.82, "HSE06-D3(BJ)": 4.71}, "dipole_e_Å": 0.34}, {"state": "the path's end", "is": "a minimum", "energy_eV": -1.67, "lengths_Å": {"H101–N131": 1.02, "Si117–O114": 1.64, "H116–O97": 1.05, "O97–H101": 2.95, "O114–H116": 3.37, "Si117–N131": 4.53}, "stiff_vibrations_per_cm": [1342, 1455, 2352, 3429], "bonded_neighbours_Å": {"O97": "H116 1.05, Si73 1.62", "H101": "N131 1.02", "O114": "Si117 1.64, In110 1.98", "H116": "O97 1.05", "Si117": "O114 1.64, C118 1.87, C122 1.87, C126 1.87", "N131": "H101 1.02, C130 1.47, C132 1.47"}, "bader_charges_e": {"O97": -1.53, "H101": 0.43, "O114": -1.44, "H116": 0.66, "Si117": 2.9, "N131": -1.17}, "gap_eV": {"r²SCAN+rVV10": 4.23, "HSE06-D3(BJ)": 5.27}, "dipole_e_Å": 0.33}, {"state": "the surface after the step", "is": "a minimum", "lengths_Å": {"Si117–O114": 1.66, "H116–O97": 0.97, "O114–H116": 1.97}, "stiff_vibrations_per_cm": [3551], "bonded_neighbours_Å": {"O97": "H116 0.97, Si73 1.63", "O114": "Si117 1.66, In110 2.01", "H116": "O97 0.97", "Si117": "O114 1.66, C118 1.86, C122 1.86, C126 1.88"}, "bader_charges_e": {"O97": -1.5, "O114": -1.44, "H116": 0.68, "Si117": 2.89}, "gap_eV": {"r²SCAN+rVV10": 4.65, "HSE06-D3(BJ)": 5.66}, "band_edges_from_the_vacuum_eV": {"r²SCAN+rVV10": {"highest_filled": -6.97, "lowest_empty": -2.31}, "HSE06-D3(BJ)": {"highest_filled": -7.66, "lowest_empty": -2.01}}, "dipole_e_Å": 0.35}, {"state": "the leaving gas", "is": "a molecule of C₂H₇N", "lengths_Å": {"H101–N131": 1.01}, "stiff_vibrations_per_cm": [1473, 3491], "bonded_neighbours_Å": {"H101": "N131 1.01", "N131": "H101 1.01, C130 1.45, C132 1.45"}, "bader_charges_e": {"H101": 0.4, "N131": -1.14}, "homo_lumo_gap_eV": {"r²SCAN+rVV10": 5.13, "HSE06-D3(BJ)": 5.61}}]}, "structures": {"about": "Positions in Å of the reacting groups and the atoms that hold them, with the vacuum along +z. The slab is periodic in its plane, so two bonded atoms may be printed a cell apart. The minima and saddles are r²SCAN+rVV10's."}, "notes_on_the_results": {"doubts": ["The path's start lies 0.66 eV above the adsorbed complex. No path up to it was converged, so a higher saddle may lie there. Or a much easier way may start from that complex.", "At the path's start O97–H101 parted already. No saddle was located for that, and one may lie higher.", "In the adsorbed complex, from which the barrier counts, the gas is bonded to In110 and not to the reacting site. It binds there by 1.42 eV in r²SCAN+rVV10, so much of that value may be its release, and not the reaction's own barrier.", "The prepared hydroxide is metastable. "]}, "run_times": ["search for the lowest product with the learned potential PET-MAD and D3(BJ), 4 runs (121 to 138 atoms): 471 to 578 s each on 16 vCPUs (AMD EPYC, Intel Xeon).", "first guesses at the step's saddles with the learned potential PET-MAD and D3(BJ), 4 runs (121 to 138 atoms): 348 to 639 s each on 16 vCPUs (AMD EPYC, Intel Xeon).", "relaxations with a learned potential, and not DFT, 5 runs (116 to 138 atoms): 27 to 60 s each on one shared H100.", "checks of the proposed structures with the learned potential PET-MAD and D3(BJ), 5 runs (121 to 138 atoms): 50 to 478 s each on 8 vCPUs (AMD EPYC, Intel Xeon).", "r²SCAN+rVV10 relaxation in VASP, with the learned potential PET-MAD choosing the steps (112 atoms): 765 s on 16 vCPUs (AMD EPYC).", "r²SCAN+rVV10 single point in VASP, after a rough start in RPBE, 30 runs (112 to 138 atoms): 227 to 3,170 s each on 32 vCPUs (AMD EPYC, Intel Xeon).", "r²SCAN+rVV10 relaxation of a molecule in VASP, with the learned potential PET-MAD choosing the steps, 5 runs (3 to 22 atoms): 92 to 1,842 s each on 8 vCPUs (AMD EPYC, Intel Xeon).", "r²SCAN+rVV10 single point of a molecule in VASP, after a rough start in RPBE, 5 runs (3 to 22 atoms): 86 to 244 s each on 8 vCPUs (AMD EPYC, Intel Xeon).", "r²SCAN+rVV10 relaxation in VASP, with the learned potential PET-MAD choosing the steps, 25 runs (116 to 138 atoms): 259 to 731 s each on 32 vCPUs (AMD EPYC, Intel Xeon).", "search for the step's paths with the learned potential PET-MAD and D3(BJ) (138 atoms): 7,384 s on 16 vCPUs (AMD EPYC).", "searches for saddles and their ends with a learned potential, and not DFT, 3 runs (138 atoms): 44 to 184 s each on one shared H100.", "turning groups about their bonds, with no energies: 2 s on 4 vCPUs (Intel Xeon).", "r²SCAN+rVV10 search for saddles and their ends in VASP, with the learned potential PET-MAD choosing the steps (138 atoms): 48,632 s on 32 vCPUs (Intel Xeon).", "r²SCAN+rVV10 relaxation in VASP, by a preconditioned L-BFGS (138 atoms): 761 s on 32 vCPUs (Intel Xeon).", "relaxations with the learned potential PET-MAD and D3(BJ), 2 runs (128 atoms): 131 to 443 s each on 16 vCPUs (AMD EPYC, Intel Xeon).", "rev-vdW-DF2 single point in VASP, after a rough start in RPBE, 7 runs (116 to 138 atoms): 191 to 523 s each on 16 vCPUs (AMD EPYC, Intel Xeon).", "RPBE single point in VASP, after a rough start in RPBE, 7 runs (116 to 138 atoms): 180 to 463 s each on 16 vCPUs (AMD EPYC, Intel Xeon).", "HSE06-D3(BJ) single point in VASP, after a rough start in RPBE, 7 runs (116 to 138 atoms): 366 to 699 s each on 32 vCPUs (AMD EPYC, Intel Xeon).", "rev-vdW-DF2 single point of a molecule in VASP, after a rough start in RPBE, 2 runs (10 to 22 atoms): 47 to 774 s each on 8 vCPUs (AMD EPYC).", "RPBE single point of a molecule in VASP, after a rough start in RPBE, 2 runs (10 to 22 atoms): 26 to 470 s each on 8 vCPUs (AMD EPYC).", "HSE06-D3(BJ) single point of a molecule in VASP, after a rough start in RPBE, 2 runs (10 to 22 atoms): 59 to 211 s each on 8 vCPUs (AMD EPYC).", "r²SCAN+rVV10 force constants by finite differences in VASP, 6 runs (116 to 138 atoms): 4,255 to 14,158 s each on 32 vCPUs (AMD EPYC, Intel Xeon).", "r²SCAN+rVV10 force constants by finite differences in VASP, 2 runs (10 to 22 atoms): 665 to 4,132 s each on 8 vCPUs (AMD EPYC, Intel Xeon)."]}